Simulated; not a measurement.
{"formula": "Sr2LaAgSe4", "space_group": "P2/m", "property": "large polarons", "method": {"name": "r²SCAN+rVV10, by Fröhlich's model and Feynman's solution of it, from the band masses, the Born charges and the vibrations at Γ, with the response to a field in r²SCAN", "program": "dft", "known_error": "In our tests on six simple semiconductors and halides, the electrons' coupling lay within 20% of the value that follows from measurements in five (listed by Devreese, arXiv:cond-mat/0004497) and was half of it in CuCl (whose measured phonon we took from memory), and holes, edges of d or f bands and compounds of Pb, Bi or Po weren't tested."}, "notes": ["The remaining notes are on the crystal's structure and ground state.", "r²SCAN+rVV10 puts Cu's and Ag's filled d levels too high, so such a compound's gap is typically 0.6 to 1.1 eV too narrow, and can close."], "values": {"electron_frohlich_coupling": null, "electron_polaron_binding_meV": null, "electron_polaron_mass_m_e": null, "hole_frohlich_coupling": null, "hole_polaron_binding_meV": null, "hole_polaron_mass_m_e": null, "mean_longitudinal_polar_phonon_meV": null}, "structure": {"cell": {"a": 7.376, "b": 4.361, "c": 7.502, "beta": 109.86}, "sites": [["Ag", "1a", 0, 0, 0], ["Sr", "1f", 0, 0.5, 0.5], ["Sr", "1g", 0.5, 0, 0.5], ["La", "1e", 0.5, 0.5, 0], ["Se", "2m", 0.2544, 0, 0.7573], ["Se", "2n", 0.2452, 0.5, 0.2365]], "relaxed_in": "r²SCAN+rVV10", "starting_structure": "a calculated one from the Alexandria database"}, "ground_state": {"method": "r²SCAN+rVV10", "program": "dft", "energy_above_hull_meV_per_atom": 89, "magnetic_order": "none"}, "notes_on_the_results": {"notes": ["A vibration at Γ is too near zero to tell whether the crystal would distort. It lies at 14i cm⁻¹, and its kinetic energy is 84% Ag. The model can't be solved with that vibration. ε∞, which doesn't depend on the vibrations, is 5.96."]}, "run_times": {"this_property": ["r²SCAN+rVV10 finite-difference Γ-point phonons with their ground state (8 atoms, 72 k-points): 2.1 min on 16 vCPUs (Intel Xeon).", "r²SCAN DFPT permittivity and Born charges with their ground state (8 atoms, 72 k-points, further k-points of its own for the field's response): 22 s on 16 vCPUs (AMD EPYC).", "r²SCAN+rVV10 single point with band energies, 2 runs (8 atoms, 48 k-points, bands at 105 k-points): 12 to 16 s each on 16 vCPUs (Intel Xeon).", "r²SCAN+rVV10 single point with band energies, 3 runs (8 atoms, 48 k-points): from 13 s (bands at 20 k-points) to 15 s (bands at 10 k-points) on 4 vCPUs (Intel Xeon), summing to 42 s.", "Together these used 50 vCPU-minutes."]}}